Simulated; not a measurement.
{"formula": "BaRhF6", "space_group": "Fm-3m", "property": "altermagnetism and spin splitting", "method": {"name": "r²SCAN", "program": "dft", "known_error": "Its classing of a given order agreed with a second analysis for all 137 antiferromagnets in our tests, so it is as sure as the calculated order and structure."}, "notes": ["These values belong to the calculated collinear order, which may well not be the real one, and another order would have others.", "The remaining notes are on the crystal's structure and ground state.", "r²SCAN can choose the wrong magnetic order, or give one to a crystal that really has none."], "caution": "The crystal's structure or ground state is in some doubt; see the notes after the results.", "values": {"is_altermagnet": false, "largest_spin_moment_within_a_sphere_μB": 0.59}, "structure": {"cell": {"a": 8.98}, "sites": [["Ba", "4a", 0, 0, 0], ["Rh", "4b", 0.5, 0.5, 0.5], ["F", "24e", 0.2869, 0, 0]], "relaxed_in": "r²SCAN", "starting_structure": "a calculated one from the Alexandria database"}, "ground_state": {"method": "r²SCAN", "program": "dft", "energy_above_hull_meV_per_atom": 95, "magnetic_order": "antiferromagnetic", "kind_of_order_is_decided_in_this_method": false}, "notes_on_the_results": {"notes": ["In the calculated order, spins are opposed in 2/3 of the Rh–Rh pairs at 6.35 Å and in none at 8.98 Å. The real crystal's pattern can be another.", "It isn't an altermagnet, since a translation takes one spin's atoms to the other's, which makes the two spins' bands the same at every k-point. None of the orders that were searched is one.", "The remaining notes are on the crystal's structure and ground state.", "The crystal lies 95 meV per atom above another structure of this formula, one built by analogy with a form of BaIrF₆, in space group R-3.", "Another structure of this formula, one from the Materials Project in space group R-3m, lies 90 meV per atom below the crystal.", "The magnetic order is undecided, since the lowest states are too close to rank with confidence.", "The gap depends on the order: in r²SCAN and on the same k-points, another state, with a net moment of 1.0 μB per formula unit, has a gap that is 0.09 eV narrower.", "A distortion to a lower symmetry strains the crystal by up to 0.3% and shifts atoms by up to 0.04 Å, which is averaged out in the structure that is given.", "Without a U, the gap in r²SCAN of a compound with moments on an open d shell can be several times too narrow.", "The ground state leaves out spin–orbit coupling, which is strong on Rh, and can change or remove the moments, and with them the order and any gap."]}}